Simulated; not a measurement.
{"formula": "CaFeRuAs2", "space_group": "I-4m2", "property": "orbital make-up of the electronic states", "method": {"name": "r²SCAN, with Löwdin's projections of the states", "program": "our DFT code", "known_error": "In our tests on 61 crystals, our DFT code and VASP agreed within 0.05 eV on a centre and 1 point on a share nine times in ten, but another choice of orbitals often changes a share by 10 to 60% of itself, and typically moves a centre by 0.1 eV, or by 0.3 for an early metal's d and 0.7 for a metal's p."}, "notes": ["Our DFT code projects the states on free atoms' orbitals, made orthogonal by Löwdin's method, and our own script averages over energy, so counts and shares are approximate.", "A shell's centre is the mean energy of the middle 80% of its filled states, over all its element's atoms, and its marks are the means around their 10% and 90% points. Its count includes its share of the bonds, so a formally empty shell has one too.", "Energies are from the Fermi level, and states are counted down to −12 eV, or −17 for As 4s and As 4p. A shell may have gaps between its marks, so its centre is a mean and needn't be a level. Weight in a distant band can pull a mark far out, and the centre too.", "Densities of states are of both spins, and are converged to about 5%, except beside narrow peaks and in dips. Those at the Fermi level are averaged over about 0.1 eV, so beside a steep edge they take in its tail.", "The rest of the states lies in shells that aren't named, such as most elements' outer s, or in no orbital, as between the atoms. Most metals' empty p shells aren't projected on, so their neighbours' counts and shares take in part of that weight.", "The empty d shell of Ca is projected on for the shares, and not for the counts.", "The d shell of Ca is wide enough to take in part of the neighbours' states, so its weight at the Fermi level can be too high.", "The remaining notes are on the crystal's structure and ground state.", "r²SCAN puts the magnetic metals Cr, Fe and Co too low in energy beside many of their compounds, so one that has been made can seem unstable, most of all where that element is among its competing phases.", "r²SCAN can give a metal moments that are too large, or that the real one lacks, and can choose the wrong order."], "caution": "The crystal's structure or ground state is in some doubt; see the notes after the results.", "structure": {"cell": {"a": 3.952, "c": 11.835}, "sites": [["Ca", "2a", 0, 0, 0], ["Fe", "2c", 0, 0.5, 0.25], ["Ru", "2d", 0, 0.5, 0.75], ["As", "4e", 0, 0, 0.3685]], "relaxed_in": "r²SCAN", "starting_structure": "a calculated one from the Open Quantum Materials Database"}, "values": {"filled_shells": {"Fe 3d": {"electrons_per_atom": 6.7, "centre_eV": -3.05, "lower_mark_eV": -5.0, "upper_mark_eV": -0.8}, "Ru 4d": {"electrons_per_atom": 7.5, "centre_eV": -2.78, "lower_mark_eV": -5.3, "upper_mark_eV": -0.7}, "As 4s": {"electrons_per_atom": 1.7, "centre_eV": -11.98, "lower_mark_eV": -12.8, "upper_mark_eV": -6.9}, "As 4p": {"electrons_per_atom": 3.9, "centre_eV": -4.22, "lower_mark_eV": -6.0, "upper_mark_eV": -1.4}}, "states_at_the_fermi_level_per_eV_per_atom": 0.28, "mean_states_per_eV_per_atom_in_ranges_from_the_fermi_level": {"−1.5 to 0 eV": 0.63, "−0.3 to 0 eV": 0.38, "0 to 0.3 eV": 0.49, "0 to 1.5 eV": 0.74}, "shares_at_the_fermi_level_percent": {"Ru 4d": 39, "Fe 3d": 26, "As 4p": 18, "Ca 3d": 7, "As 4s": 3, "the rest": 7}, "states_at_the_fermi_level_per_eV_per_atom_of_its_element": {"Ca 3d": 0.1, "Fe 3d": 0.36, "Ru 4d": 0.54, "As 4s": 0.019, "As 4p": 0.12}}, "ground_state": {"method": "r²SCAN", "program": "our DFT code", "energy_above_hull_meV_per_atom": 87, "magnetic_order": "antiferromagnetic"}, "notes_on_the_results": {"notes": ["Within 1.5 eV of the Fermi level the density of states, per eV and atom and averaged over about 0.1 eV, is highest (1.10) at +0.60 eV. Within 1.5 eV of the Fermi level it is lowest (0.27) at +0.05 eV.", "The remaining notes are on the crystal's structure and ground state.", "In its magnetic order, a distortion strains the crystal by up to 0.3%, which is averaged out in the structure that is given."]}, "run_times": {"this_property": ["Our DFT code, r²SCAN single point with density of states, 2 runs (10 atoms, 7×7×7 k-mesh, 2,028-point k-mesh for the density of states, spin-polarised): 1.8 to 2.1 min each on 16 vCPUs (AMD EPYC).", "Of these, the runs added for the analysis of the shells (methods run: r²SCAN) used 34 vCPU-minutes.", "Of these, the runs added for the analysis of the Fermi level (methods run: r²SCAN) used 29 vCPU-minutes.", "A calculation may also rest on runs that weren't added for it."]}}